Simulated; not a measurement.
{"formula": "Ta2Ru3In", "space_group": "P4/mmm", "property": "orbital make-up of the electronic states", "method": {"name": "r²SCAN, with Löwdin's projections of the states", "program": "our DFT code", "known_error": "In our tests on 61 crystals, our DFT code and VASP agreed within 0.05 eV on a centre and 1 point on a share nine times in ten, but another choice of orbitals often changes a share by 10 to 60% of itself, and typically moves a centre by 0.1 eV, or by 0.3 for an early metal's d and 0.7 for a metal's p."}, "notes": ["Our DFT code projects the states on free atoms' orbitals, made orthogonal by Löwdin's method, and our own script averages over energy, so counts and shares are approximate.", "A shell's centre is the mean energy of the middle 80% of its filled states, over all its element's atoms, and its marks are the means around their 10% and 90% points. Its count includes its share of the bonds, so a formally empty shell has one too.", "Energies are from the Fermi level, and states are counted down to −12 eV, or −17 for Ta 5d, In 5s and In 5p. A shell may have gaps between its marks, so its centre is a mean and needn't be a level. Weight in a distant band can pull a mark far out, and the centre too.", "Densities of states are of both spins, and are converged to about 5%, except beside narrow peaks and in dips. Those at the Fermi level are averaged over about 0.1 eV, so beside a steep edge they take in its tail.", "The rest of the states lies in shells that aren't named, such as most elements' outer s, or in no orbital, as between the atoms. Most metals' empty p shells aren't projected on, so their neighbours' counts and shares take in part of that weight.", "These states are calculated without spin–orbit coupling, which would split In 5p and Ta 5d.", "The remaining notes are on the crystal's structure and ground state.", "The magnetic orders were compared without spin–orbit coupling, which is strong on Ru, and can change which is lowest."], "caution": "The crystal's structure or ground state is in some doubt; see the notes after the results.", "values": {"filled_shells": {"Ta 5d": {"electrons_per_atom": 3.7, "centre_eV": -3.87, "lower_mark_eV": -5.8, "upper_mark_eV": -1.4}, "Ru 4d": {"electrons_per_atom": 7.4, "centre_eV": -3.39, "lower_mark_eV": -5.5, "upper_mark_eV": -1.6}, "In 5s": {"electrons_per_atom": 1.0, "centre_eV": -7.37, "lower_mark_eV": -9.6, "upper_mark_eV": -3.7}, "In 5p": {"electrons_per_atom": 2.2, "centre_eV": -4.36, "lower_mark_eV": -7.9, "upper_mark_eV": -1.7}}, "states_at_the_fermi_level_per_eV_per_atom": 0.49, "mean_states_per_eV_per_atom_in_ranges_from_the_fermi_level": {"−1.5 to 0 eV": 0.27, "−0.3 to 0 eV": 0.4, "0 to 0.3 eV": 0.94, "0 to 1.5 eV": 1.12}, "shares_at_the_fermi_level_percent": {"Ru 4d": 53, "Ta 5d": 40, "In 5p": 2, "In 5s": 1, "the rest": 4}, "states_at_the_fermi_level_per_eV_per_atom_of_its_element": {"Ta 5d": 0.59, "Ru 4d": 0.52, "In 5s": 0.035, "In 5p": 0.05}}, "structure": {"cell": {"a": 3.179, "c": 9.483}, "sites": [["Ta", "2g", 0, 0, 0.1655], ["Ru", "1c", 0.5, 0.5, 0], ["Ru", "2h", 0.5, 0.5, 0.3189], ["In", "1b", 0, 0, 0.5]], "relaxed_in": "r²SCAN", "starting_structure": "a calculated one from the Alexandria database"}, "ground_state": {"method": "r²SCAN", "program": "our DFT code", "energy_above_hull_meV_per_atom": 33, "magnetic_order": "ferromagnetic", "kind_of_order_is_decided_in_this_method": false}, "notes_on_the_results": {"notes": ["Within 1.5 eV of the Fermi level the density of states, per eV and atom and averaged over about 0.1 eV, is highest (1.59) at +0.45 eV. Within 1.5 eV of the Fermi level it is lowest (0.093) at −0.80 eV.", "The remaining notes are on the crystal's structure and ground state.", "The magnetic order is undecided, since the lowest states are too close to rank with confidence. DFT often gives a metal weak moments that the real one lacks, so this one's may not be real."]}, "run_times": {"this_property": ["Our DFT code, r²SCAN single point with density of states (6 atoms, 484 k-points, 3,087-point k-mesh for the density of states, spin-polarised): 20 s on 16 vCPUs (AMD EPYC)."]}}